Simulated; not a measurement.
{"formula": "Ni2VSn", "space_group": "C2/m", "property": "relaxed structure and ground state", "method": {"name": "r²SCANh", "program": "dft", "in_general": "The crystal is relaxed with density functional theory in a plane-wave PAW code, using r²SCANh, a hybrid of r²SCAN with a tenth of exact exchange, with spin. DFT starts from a learned potential's guess (PET-MAD or PET-OMat) where that lies near the starting structure, and from the starting structure too where the guess goes far. A few collinear magnetic orders are tried wherever a moment survives, and the relaxation keeps the starting symmetry unless such an order lowers it. All this is at 0 K, for perfectly ordered crystals, without zero-point energy, spin–orbit coupling, a Hubbard U or long-range dispersion forces. Here r²SCAN relaxes each crystal first and searches its magnetic orders. r²SCANh then relaxes it again on a coarser k-mesh, and its energy is corrected to the usual mesh by the change that r²SCAN shows between the two. That leaves an error of about 2 meV per atom in an insulator, and up to 20 in a metal. Where both functionals give a crystal no moments and a gap of over 0.15 eV, and r²SCAN shows that the coarser mesh displaces its structure, that is corrected in the same way.", "caveats": ["Elemental Ni's magnetic order and energy are in doubt, since its d orbitals have several states. In our tests in HSE06, a ferromagnet of lower symmetry lay 0.05 eV per atom below the cubic one that was compared.", "In a magnetic alloy or element, r²SCANh has several states of the d orbitals, and one of lower symmetry may lie below this one. In our tests in HSE06 one did in four of eight such metals, by 0.04 to 0.21 eV per atom. Opposed spins can themselves lower the symmetry and reach such a state, so the difference between the two orders may be off by as much."]}, "notes": ["In a magnetic alloy or element, r²SCANh has several states of the d orbitals, and one of lower symmetry may lie below this one. In our tests in HSE06 one did in four of eight such metals, by 0.04 to 0.21 eV per atom. Opposed spins can themselves lower the symmetry and reach such a state, so the difference between the two orders may be off by as much.", "r²SCANh began from r²SCAN's result, and ran on a coarser k-mesh. Its energy is corrected to the usual mesh by the change that r²SCAN shows between the two, which in a metal leaves it uncertain by 5 to 20 meV per atom.", "Elemental Ni's magnetic order and energy are in doubt, since its d orbitals have several states. In our tests in HSE06, a ferromagnet of lower symmetry lay 0.05 eV per atom below the cubic one that was compared."], "structure": {"cell": {"a": 7.544, "b": 4.16, "c": 7.556, "beta": 113}, "sites": [["Ni", "4i", 0.1241, 0, 0.3735], ["Ni", "4i", 0.3739, 0, 0.1251], ["V", "4i", 0.2523, 0, 0.7509], ["Sn", "2a", 0, 0, 0], ["Sn", "2d", 0, 0.5, 0.5]], "relaxed_in": "r²SCANh", "starting_structure": "a measured one from the Crystallography Open Database", "before_relaxation": {"space_group": "Fm-3m", "cell": {"a": 6.035}, "sites": [["Ni", "8c", 0.25, 0.25, 0.25], ["V", "4a", 0, 0, 0], ["Sn", "4b", 0.5, 0.5, 0.5]]}}, "values": {"volume_Å3_per_atom": 13.64, "density_g_per_cm3": 8.73, "band_gap_eV": 0.0, "magnetic_order": "antiferromagnetic", "net_spin_moment_μB_per_formula_unit": 0.0, "largest_atomic_spin_moment_μB": 1.9}, "measured": ["Measured at an unlisted temperature, in space group Fm-3m: a = 6.035 Å (Dopovidi Akademii Nauk Ukrains'koi RSR, page 1606, 1963; COD 1522212). The relaxed volume is 0.7% smaller. The relaxed crystal is less symmetric than the measured one: its cell's shape differs by strains of up to 4.5%, and its atoms are displaced by up to 0.02 Å. The measured crystal has half as many atoms in its primitive cell."], "notes_on_the_results": {"notes": ["Relaxed Ni₂VSn: space group C2/m, which is within 0.1 Å of space group I4/mmm, 8 atoms in the primitive cell, 13.64 Å³ per atom, 8.73 g/cm³", "The crystal began in space group Fm-3m with 4 atoms in the primitive cell, and lost some of that symmetry.", "Neighbours: Ni1 has 4 V (2 at 2.60, 1 at 2.62 and 1 at 2.63 Å), 4 Sn (1 at 2.60 and 3 at 2.61 Å) and 4 Ni (2 at 2.94 and 2 at 2.96 Å). Ni2 has 4 V (1 at 2.60 and 3 at 2.61 Å), 4 Sn (1 at 2.60 and 3 at 2.61 Å) and 4 Ni at 2.94 Å. V has 8 Ni at 2.60 to 2.63 Å and 6 Sn at 2.93 to 3.16 Å. Sn1 has 8 Ni (4 at 2.60 and 4 at 2.61 Å) and 6 V (4 at 2.93 and 2 at 3.16 Å). Sn2 has 8 Ni at 2.61 Å and 6 V (4 at 2.95 and 2 at 3.14 Å).", "Formation energy: −0.219 eV per atom, from ferromagnetic fcc Ni (space group Fm-3m), bcc V (space group Im-3m) and grey Sn (space group Fd-3m).", "Magnetism: antiferromagnetic, with no net moment. Spins are parallel out to 4.16 Å, and opposed in all of the V–V pairs at 4.19 Å and in 3/4 at 4.31 Å. The moments within atomic spheres, whose radii are about 0.4 of each atom's shortest bond and so grow with it, are Ni1 ±0.06, V ±1.90, Sn1 ±0.04 μB. r²SCAN searched the magnetic orders from eight collinear starts, and its best with opposed spins was then relaxed in r²SCANh, as were parallel spins. In r²SCANh it lies 137 meV per V below them, give or take 80 on these k-meshes. In r²SCAN itself, the best order with opposed spins lies 52 meV per V below parallel spins.", "r²SCAN had relaxed the crystal to 13.62 Å³ per atom.", "Band gap (r²SCANh): none, so it is a metal."]}, "run_times": {"this_calculation": ["r²SCAN single point, 10 runs: from 4 s (4 atoms, 8×8×8 k-mesh, light settings) to 28 s (16 atoms, 128 k-points, spin-polarised, light settings) on 4 vCPUs, summing to 2.4 min.", "r²SCAN single point, 6 runs (spin-polarised): from 14 s (16 atoms, 128 k-points, light settings) to 65 s (16 atoms, 1,024 k-points) on 16 vCPUs, summing to 2.8 min.", "r²SCAN relaxation (4 atoms, 9×9×9 k-mesh, spin-polarised, 4 steps): 9 s on 4 vCPUs (AMD EPYC).", "r²SCAN relaxation, 3 runs (spin-polarised): from 11 s (4 atoms, 16×16×16 k-mesh, 4 steps) to 46 s (16 atoms, 200 k-points, 7 steps) on 16 vCPUs, summing to 68 s.", "r²SCANh single point, 2 runs (16 atoms, 128 k-points, spin-polarised): 14 to 18 min each on 32 vCPUs (AMD EPYC).", "r²SCANh single point, 2 runs (4 atoms, 8×8×8 k-mesh, spin-polarised): 67 to 88 s each on 16 vCPUs (Intel Xeon).", "r²SCANh relaxation (16 atoms, 128 k-points, spin-polarised, 5 steps): 27 min on 32 vCPUs (AMD EPYC).", "r²SCANh relaxation (4 atoms, 8×8×8 k-mesh, spin-polarised, 3 steps): 3.5 min on 16 vCPUs (Intel Xeon).", "Together these used 34 vCPU-hours."]}}